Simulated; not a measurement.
{"formula": "C10H12N2O5", "space_group": "P2_1", "property": "Bader charges", "method": {"name": "r²SCAN+rVV10, with Bader's analysis of the density", "program": "our DFT code", "known_error": "In our tests on over 100 crystals, our DFT code's and VASP's mean charges of an element differed by 0.01 e in the median, and by about 0.3 e at most, in perchlorates, where our DFT code's match a calculation with all the electrons."}, "notes": ["Sites are numbered by element in the order of the structure's list, and are given only where an element's atoms differ by 0.05 e or more.", "A Bader charge is not an oxidation state: in a salt it's usually smaller, and in an alloy it also counts how the atoms share the space.", "Our own script averages the atoms' charges, and gives any maximum of the density on a bond between two like atoms of a non-metal or metalloid to those atoms.", "The remaining notes are on the crystal's structure and ground state.", "In a crystal of molecules, the gap in r²SCAN+rVV10 was typically 35 to 45% narrower than by G₀W₀ in our tests."], "structure": {"cell": {"a": 7.755, "b": 5.037, "c": 12.284, "beta": 103.57}, "sites": [["C", "2a", 0.0075, 0.0109, 0.2961], ["C", "2a", 0.0071, 0.32, 0.87], ["C", "2a", 0.1676, 0.7151, 0.2039], ["C", "2a", 0.1654, 0.1443, 0.8685], ["C", "2a", 0.1857, 0.8713, 0.3132], ["C", "2a", 0.1836, 0.3714, 0.5796], ["C", "2a", 0.2064, 0.1401, 0.7545], ["C", "2a", 0.3255, 0.9662, 0.7301], ["C", "2a", 0.3323, 0.2485, 0.9511], ["C", "2a", 0.3926, 1, 0.6318], ["H", "2a", -0.0072, 0.6912, 0.6552], ["H", "2a", -0.0027, 0.3586, 0.9558], ["H", "2a", 0.1609, 0.5008, 0.2162], ["H", "2a", 0.14, 0.941, 0.8914], ["H", "2a", 0.217, 0.7481, 0.3879], ["H", "2a", 0.2887, 1.0218, 0.318], ["H", "2a", 0.3142, 0.0904, 0.0954], ["H", "2a", 0.3358, 0.6014, 0.1202], ["H", "2a", 0.3734, 0.2596, 0.4984], ["H", "2a", 0.3616, 0.4476, 0.9248], ["H", "2a", 0.384, 0.8133, 0.789], ["H", "2a", 0.4437, 0.1196, 0.9471], ["O", "2a", 0.0376, 0.5694, 0.8198], ["O", "2a", 0.1148, 0.5391, 0.5117], ["O", "2a", 0.3145, 0.7684, 0.1552], ["O", "2a", 0.3115, 0.2688, 0.0623], ["O", "2a", 0.4885, 0.3633, 0.3914], ["N", "2a", 0.1339, 0.3362, 0.6803], ["N", "2a", 0.3183, 0.2094, 0.564]], "relaxed_in": "r²SCAN+rVV10", "starting_structure": "a measured one from the Crystallography Open Database"}, "values": {"mean_charges_e": {"C": 0.61, "H": 0.2, "O": -1.2, "N": -1.3}, "charges_of_unlike_sites_e": {"C1": 0.81, "C2": 0.45, "C3": 0.5, "C4": 0.02, "C5": -0.03, "C6": 1.99, "C7": 0.4, "C8": 0.03, "C9": 0.54, "C10": 1.45, "H1": 0.12, "H2": 0.05, "H3": 0.05, "H4": 0.09, "H5": 0.12, "H6": 0.08, "H7": 0.63, "H8": 0.62, "H9": 0.53, "H10": 0.03, "H11": 0.08, "H12": 0.02, "O1": -1.1, "O2": -1.24, "O3": -1.18, "O4": -1.2, "O5": -1.25}, "mean_basin_volumes_Å3": {"C": 6.9, "H": 4.9, "O": 15.9, "N": 12.5}}, "ground_state": {"method": "r²SCAN+rVV10", "program": "our DFT code", "energy_above_hull_meV_per_atom": 202, "magnetic_order": "none"}, "run_times": {"this_property": ["Our DFT code, r²SCAN+rVV10 single point with Bader charges (58 atoms, 96 k-points): 39 s on 16 vCPUs (AMD EPYC)."]}}